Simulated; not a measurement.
{"material": "amorphous Si₆₁B₃₉ oxide", "family": "silicate glasses and oxynitrides", "design": {"base": "Si", "second": "B", "second_percent": 39, "third": null, "third_percent": 0, "fourth": null, "fourth_percent": 0, "nitrogen": 0}, "nominal_atomic_percent": {"B": 13.9, "O": 64.35, "Si": 21.75}, "method": "The learned potential PET-MAD-S 1.6 cooled 6 melts of about 101 atoms (starting temperature 4300 to 4500 K) at 120 K/ps, with its pressure corrected to DFT's, to 45% of their starting temperature, and then to 300 K in a few ps. r²SCAN+rVV10 then relaxed each glass's atoms and volume at 0 K. Springs kept the hot anions from pairing. So fast a quench leaves more disorder than a real glass has, and the composition may really crystallise or unmix. VASP then calculated the cells in r²SCAN+rVV10 at one k-point, without spin. A cell counts as relaxed if no force is over 0.15 eV/Å. A learned potential proposes how the ions follow a strain or a field, and directions in which it slides are pinned. That can leave one cell's modulus a fifth too high. The moduli are Voigt's averages, an upper bound. Neighbours are counted within 1.32 times the cation's usual distance to its three nearest anions, and their means are over the cations. The mean bond length averages each kind of bond's median. The formation energy is from the elements' crystals and molecules, whose runs had their own cutoff and k-meshes, with no correction. The electrons' responses are plain r²SCAN's. The spectrum is of independent electrons on a finer mesh, with the empty bands raised by HSE06's shift. Tauc's line is fitted where α is 30,000 to 200,000 per cm, and no gap is given where it ends well below the cells' lowest transitions. The index is at 633 nm, from ε∞ in a finite field, with that spectrum's dispersion.", "check_against_measurements": {"summary": "Against measurements on dense films and bulk glasses of oxides and oxynitrides, this method's mean error, and its root-mean-square error in a change, were: density 1% low and 5% (45 cases); Young's modulus 18% low and 21% (29 cases); index 1% high and 3% (34 cases); dielectric constant κ 3% low and 37% (76 cases); Tauc gap 13% low and 23% (31 cases, and 1 with no value). Over amorphous materials of all sorts, they were 1% high and 2% for 50 bond lengths, and 1% high and 13% for 53 coordination numbers. No formation energy or thermal conductivity was compared.", "properties": {"density": {"bar": "met", "least_change_taken_as_resolved": "12%"}, "Young's modulus": {"bar": "missed, with an error in a change of 21% (23% among films), against a bar of 11% and 64% for predicting no change", "least_change_taken_as_resolved": "26%"}, "refractive index": {"bar": "missed, with an error in a change of 4.1% among films, against a bar of 3.5% and 19% for predicting no change", "least_change_taken_as_resolved": "7%"}, "dielectric constant κ": {"bar": "missed, with an error in a change of 37% (45% among films), against a bar of 15% and 90% for predicting no change", "least_change_taken_as_resolved": "57%"}, "Tauc gap": {"bar": "missed, with an error in a change of 23%, against a bar of 9% and 39% for predicting no change", "least_change_taken_as_resolved": "26%"}, "mean bond length": {"bar": "missed, with an error in a change of 2.7% among films, against a bar of 2% and 22% for predicting no change", "least_change_taken_as_resolved": "4%"}, "mean coordination number": {"bar": "missed, with an error in a change of 13% (15% among films), against a bar of 10% and 69% for predicting no change", "least_change_taken_as_resolved": "17%"}}}, "density_g_per_cm3": {"mean": 2.114, "standard_error": 0.029, "cells": 6}, "youngs_modulus_gpa": {"mean": 46.713, "standard_error": 1.58, "cells": 6}, "refractive_index": {"mean": 1.474, "standard_error": 0.004, "cells": 4}, "static_dielectric_constant": {"mean": 3.746, "standard_error": 0.025, "cells": 4}, "tauc_gap_ev": {"mean": 8.436, "standard_error": 0.046, "cells": 4}, "mean_coordination": {"mean": 3.602, "standard_error": 0.009, "cells": 6}, "mean_bond_length_angstrom": {"mean": 1.537, "standard_error": 0.001, "cells": 6}, "formation_energy_ev_per_atom": {"mean": -2.816, "standard_error": 0.007, "cells": 6}, "reuss_lower_bound_on_youngs_modulus_gpa": 37.048, "neighbours": {"B": {"O": {"number": 2.976, "median_distance_angstrom": 1.367}}, "O": {"B": {"number": 0.641, "median_distance_angstrom": 1.367}, "Si": {"number": 1.354, "median_distance_angstrom": 1.617}}, "Si": {"O": {"number": 4.0, "median_distance_angstrom": 1.617}}}, "spectrum": {"note": "Near and below the gap it includes the defect states that so fast a quench leaves.", "photon_energy_ev": [7.4, 7.9, 8.4, 8.9, 9.4, 9.9, 10.4, 10.9, 11.4], "epsilon_2": [0.0, 0.003, 0.026, 0.138, 0.56, 1.184, 1.526, 1.621, 1.833]}, "notes_on_the_results": {"remarks": ["HSE06's highest filled and lowest empty levels at Γ, which may be a defect's, lie 7.48, 7.41, 7.58, 7.45 eV apart in the cells. It puts the six levels on each side of the gap 1.17 eV further apart, on average, than r²SCAN does.", "Tauc's line is fitted to the cells' mean r²SCAN spectrum of independent electrons, raised by that much, where α is 30,000 to 200,000 cm⁻¹. α first reaches 10,000 cm⁻¹ at 8.55 eV and 100,000 cm⁻¹ at 9.25 eV.", "The cells' own indices are 1.479, 1.471, 1.484, 1.464, and those cells' mean density is 2.152 g/cm³."]}, "run_times": ["melt and quench on the learned potential PET-MAD-S 1.6 (with VASP's single points, to correct its pressure), 6 runs (101 atoms): 6,829 to 8,253 s each on 4 vCPUs (AMD EPYC).", "r²SCAN+rVV10 relaxation in VASP, 6 runs (101 atoms): 195 to 372 s each on 16 vCPUs (AMD EPYC, Intel Xeon).", "r²SCAN response to a field in VASP, 4 runs (101 atoms): 624 to 1,955 s each on 16 vCPUs (AMD EPYC, Intel Xeon).", "r²SCAN response to a field in VASP (again, by damped steps, as the Born charges had missed their sum rule), 3 runs (101 atoms): 1,307 to 2,708 s each on 16 vCPUs (AMD EPYC).", "r²SCAN+rVV10 force constants in VASP, 4 runs (101 atoms): 436 to 773 s each on 16 vCPUs (AMD EPYC, Intel Xeon).", "r²SCAN+rVV10 elastic constants in VASP, 6 runs (101 atoms): 691 to 1,193 s each on 16 vCPUs (AMD EPYC).", "HSE06 levels in VASP, 4 runs (101 atoms): 136 to 221 s each on 16 vCPUs (AMD EPYC).", "r²SCAN optical spectrum in VASP, 4 runs (101 atoms): 351 to 750 s each on 16 vCPUs (AMD EPYC, Intel Xeon)."]}